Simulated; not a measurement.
{"formula": "BaAsO3", "space_group": "P1", "property": "spin–orbit splittings at the band edges", "method": {"name": "r²SCAN with spin–orbit coupling", "program": "dft", "known_error": "In our tests on 11 semiconductors with no atom heavier than tellurium, r²SCAN's split-off energies were typically 5% under the measured ones (in Carrier and Wei, arXiv:cond-mat/0403409), while its gaps are usually too narrow, and its spin splittings have had only one test against measurement (Sakano et al., arXiv:1205.3005)."}, "notes": ["The bands, and so the gap, were made self-consistent with spin–orbit coupling, with no atom moved.", "Coordinates of k are in the reciprocal axes of the conventional cell.", "The remaining notes are on the crystal's structure and ground state.", "The gap in r²SCAN is typically 20 to 30% too narrow, by our tests."], "caution": "The crystal's structure or ground state is in some doubt; see the notes after the results.", "structure": {"cell": {"a": 5, "b": 5.598, "c": 7.344, "alpha": 107.99, "beta": 108.16, "gamma": 89.46}, "sites": [["Ba", "1a", 0, 0, 0], ["Ba", "1a", 0.2046, 0.6677, 0.465], ["As", "1a", 0.5173, 0.4903, -0.0176], ["As", "1a", 0.6367, 0.1814, 0.5643], ["O", "1a", 0.2998, 0.0994, 0.3915], ["O", "1a", 0.3439, 0.6889, 0.8653], ["O", "1a", 0.3907, 0.4021, 0.1387], ["O", "1a", 0.5147, 0.2047, 0.7962], ["O", "1a", 0.7669, 0.8968, 0.5734], ["O", "1a", 0.8583, 0.6039, 0.0954]], "relaxed_in": "r²SCAN", "starting_structure": "a calculated one from the Open Quantum Materials Database"}, "values": {"r²SCAN_gap_without_the_coupling_eV": 4.04, "r²SCAN_gap_with_the_coupling_eV": 4.03, "valence_top_at": "near k = (0.22, 0.44, −0.1)", "conduction_bottom_at": "zone-boundary point k = (0, 0, 0.5)", "valence_spin_splitting_meV": 11, "conduction_spin_splitting_meV": 0, "conduction_spin_splitting_coefficient_α_eV_Å": "under 0.05"}, "ground_state": {"method": "r²SCAN", "program": "dft", "energy_above_hull_meV_per_atom": 81, "magnetic_order": "none"}, "notes_on_the_results": {"notes": ["Without the coupling, neither edge is a threefold level that lies clear of the other bands, so no split-off energy is given.", "Spins at the valence edge: the band's two branches lie 11 meV apart, with their spins roughly along [1 0 1]. The edge is a valley away from the k-points at which time reversal makes them meet, so it has no linear coefficient.", "Spins at the conduction edge: the band's two branches lie within 1 meV of each other. Near the zone-boundary point k = (0, 0, 0.5) they have no splitting that is linear in k, or one with a coefficient under 0.05 eV Å. The fit gives about 0.044, which is too small to be resolved here.", "The remaining notes are on the crystal's structure and ground state.", "The crystal's relaxation moved far from the starting structure."]}, "run_times": {"this_property": ["r²SCAN+SOC single point with band energies (10 atoms, 48 k-points, with a search for the band edges over many further k-points): 42 s on 16 vCPUs (AMD EPYC)."]}}